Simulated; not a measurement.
{"formula": "EuS", "space_group": "Fm-3m", "property": "relaxed structure and ground state", "method": {"name": "revPBE+D3", "program": "dft", "in_general": "The crystal is relaxed with density functional theory in a plane-wave PAW code, using revPBE+D3, with spin. That is revPBE, a GGA functional, with the D3(BJ) correction for dispersion forces. DFT starts from a learned potential's guess (PET-MAD or PET-OMat) where that lies near the starting structure, and from the starting structure too where the guess goes far. A few collinear magnetic orders are tried wherever a moment survives, and the relaxation keeps the starting symmetry unless such an order lowers it. All this is at 0 K, for perfectly ordered crystals, without zero-point energy, spin–orbit coupling or a Hubbard U.", "caveats": ["The ground state's runs didn't search the filling of the open d or f shell, so a state of lower energy, perhaps with a gap, may have been missed."]}, "notes": ["Eu's 4f electrons are in the valence. Functionals often place such levels poorly, and we haven't tested revPBE+D3 on them."], "values": {"volume_Å3_per_atom": 23.73, "density_g_per_cm3": 6.44, "formation_energy_eV_per_atom": -2.324, "band_gap_eV": 0.0, "magnetic_order": "ferromagnetic", "net_spin_moment_μB_per_formula_unit": 6.96, "largest_atomic_spin_moment_μB": 6.69}, "structure": {"cell": {"a": 5.747}, "sites": [["Eu", "4a", 0, 0, 0], ["S", "4b", 0.5, 0.5, 0.5]], "relaxed_in": "revPBE+D3", "starting_structure": "a measured one from the Crystallography Open Database", "before_relaxation": {"space_group": "Fm-3m", "cell": {"a": 5.969}, "sites": [["Eu", "4a", 0, 0, 0], ["S", "4b", 0.5, 0.5, 0.5]]}}, "measured": ["Measured at an unlisted temperature: a = 5.969 Å (Nowacki, Zeitschrift für Kristallographie, 1938; COD 8104348). Cells that old were often given in kX units, and so may be 0.2% too short. The relaxed volume is 10.8% smaller."], "notes_on_the_results": {"notes": ["Relaxed EuS: space group Fm-3m, 2 atoms in the primitive cell, 23.73 Å³ per atom, 6.44 g/cm³", "Neighbours: Eu has 6 S at 2.87 Å [EuS₆ octahedron]. S has 6 Eu at 2.87 Å.", "Formation energy: −2.324 eV per atom, from bcc Eu (space group Im-3m, antiferromagnetic in revPBE+D3) and orthorhombic S₈ (space group Fddd).", "Magnetism: ferromagnetic, with a net moment of 6.96 μB per formula unit (μ₀M = 1.708 T). The pairs that S bridges at over 140° are Eu–S–Eu at 5.75 Å (180°). The moments within atomic spheres, whose radii are about 0.4 of each atom's shortest bond and so grow with it, are Eu 6.69, S −0.06 μB.", "This is the lowest state found from five collinear starts. On the structure relaxed from parallel spins, rougher runs with fewer k-points give the states these energies in meV per Eu, by the share of Eu–Eu pairs that are opposed: parallel, 0; 1/3 at 4.06 Å and 1/3 at 5.75 Å, +18.2; 2/3 at 4.06 Å and none at 5.75 Å, +28; half at 4.06 Å and all at 5.75 Å, +37. With each relaxed and with the full k-points, the best other state of short period lies 28 meV per Eu higher. An order that turns over less often, as with two layers up and two down, or unevenly, as with one spin in four, lies closer to parallel spins, at +17.8 meV per Eu with the full k-points, but isn't counted as the best other state. The list leaves out further states, from +38 up.", "Band gap (revPBE+D3): none, so it is a metal. The density of states at the Fermi level, averaged over about 0.1 eV, is 0.51 per eV per atom. Its spin polarisation is 79%, in favour of the majority spin."]}, "run_times": {"this_calculation": ["revPBE+D3 single point, 8 runs (spin-polarised): from 5 s (2 atoms, 6×6×6 k-mesh) to 79 s (8 atoms, 1,024 k-points) on 4 vCPUs (Intel Xeon), summing to 3.6 min.", "revPBE+D3 relaxation, 4 runs (spin-polarised): from 31 s (2 atoms, 12×12×12 k-mesh, 5 steps) to 2.5 min (8 atoms, 196 k-points, 4 steps) on 4 vCPUs (Intel Xeon), summing to 5.1 min.", "revPBE+D3 relaxation (4 atoms, 2,048 k-points, spin-polarised, 4 steps): 30 s on 16 vCPUs (Intel Xeon).", "revPBE+D3 single point with band energies (2 atoms, 16×16×16 k-mesh, bands at 145 k-points, spin-polarised): 11 s on 4 vCPUs (Intel Xeon).", "s-dftd3, D3 dispersion energies at several volumes (2 atoms): 1 s on 4 vCPUs (AMD EPYC).", "Together these used 44 vCPU-minutes."]}}